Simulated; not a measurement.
{"formula": "Ca3PaNp2N6", "space_group": "C2/m", "property": "a calculation that gave no result", "of": {"calculation": "relaxation and ground state"}, "method": {"name": "r²SCAN", "program": "dft"}, "structure": {"left_out_as_possibly_compressed": true, "relaxed_in": null, "starting_structure": "a calculated one from the Alexandria database"}, "notes_on_the_results": {"notes": ["It was stopped before it finished."]}, "run_times": {"relaxation_and_ground_state": ["The learned potential PET-OMat, first guess at the structure, which DFT may not use (12 atoms): 13 s on 4 vCPUs (AMD EPYC).", "r²SCAN single point (12 atoms, 60 k-points, spin-polarised): 4.5 min on 4 vCPUs (Intel Xeon).", "r²SCAN single point, 23 runs: from 17 s (12 atoms, 294 k-points, light settings) to 12 min (48 atoms, 84 k-points, spin-polarised, light settings) on 16 vCPUs, summing to 1.7 h.", "r²SCAN single point, 4 runs (spin-polarised): from 4.6 min (24 atoms, 144 k-points, light settings) to 2.3 h (48 atoms, 128 k-points) on 32 vCPUs (Intel Xeon), summing to 4.5 h.", "r²SCAN relaxation, 8 runs (spin-polarised): from 5.6 min (12 atoms, 6×6×6 k-mesh, 10 steps) to 4.2 h (48 atoms, 128 k-points, 12 steps) on 16 vCPUs (Intel Xeon), summing to 8.1 h.", "r²SCAN relaxation, 2 runs (spin-polarised, 11 steps): 52 min (24 atoms, 108 k-points) and 3.3 h (48 atoms, 72 k-points) on 32 vCPUs (Intel Xeon).", "r²SCAN relaxation, with its SCF unconverged, 3 runs (spin-polarised): from 4.2 min (24 atoms, 108 k-points) to 31 min (48 atoms, 128 k-points) on 16 vCPUs, summing to 44 min.", "r²SCAN single point, with its SCF unconverged, 3 runs (48 atoms, spin-polarised): from 12 min to 63 min (both of those: 84 k-points, light settings) on 16 vCPUs (Intel Xeon), summing to 1.7 h.", "r²SCAN relaxation, out of memory (48 atoms, 128 k-points, spin-polarised): 7 s on 32 vCPUs (Intel Xeon).", "r²SCAN single point with band energies, 4 runs (48 atoms, 128 k-points, bands at 107 k-points, spin-polarised): 44 to 78 min each on 16 vCPUs (Intel Xeon), summing to 4.2 h.", "r²SCAN single point with band energies, 3 runs (48 atoms, 128 k-points, spin-polarised): from 1.9 h (bands at 107 k-points) to 2.7 h (bands at 68 k-points) on 32 vCPUs (Intel Xeon), summing to 6.9 h.", "r²SCAN single point with band energies, with its SCF unconverged, 2 runs (48 atoms, 128 k-points, bands at 107 k-points, spin-polarised): 99 min to 2.3 h each on 16 vCPUs (Intel Xeon).", "Together these used 824 vCPU-hours."]}}